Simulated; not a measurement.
{"film": "amorphous In–Ga–Zn oxide (In:Ga:Zn = 1:1:4)", "defect": "a proton", "series": "Protons in whole cells of amorphous In–Ga–Zn oxides, from film to film", "method": "Plane-wave PAW DFT in our DFT code, at the one k-point (¼, ¼, ¼) and at the film's own fixed lattice. r²SCAN found the structures, with the middle of a smooth cutoff at 330 eV in the searches and then at 540 eV. HSE06, DD-PBE0 and HISS are single points at those structures, at 510 eV. DD-PBE0 has 1/ε∞ = 0.272 of exact exchange, by the film's calculated ε∞, and HISS is a double range-separated hybrid. An even number of electrons was relaxed without spin, and then tested for a lower magnetic state in r²SCAN, but not in the hybrids. \"HSE06, relaxed\" has each structure converged again in HSE06. The search alone was at the k-point (½, ½, ½). A site is named by the metals about its O in the perfect film. The proton was relaxed from three starts on every O, and from more on the lower ones, with no anneal of the film. The hydride was relaxed in holes throughout the cell, and again about the lowest. A minimum or a hop wasn't kept if its atoms that move over 0.5 Å are 20 or more, and form a chain across the cell, and so join their own images. A glass can relax for good when it's disturbed. So at low or limiting minima the defect was undone and the film relaxed, and any gain of over 0.05 eV was added back there, and at each minimum that is nearer to that film than to the first. That test can miss a gain, so a low site may still owe some of its depth to one. It can also find a gain that a form hadn't taken, which puts that form too high. At −1, H was also searched throughout the cell as a hydroxyl beside two electrons that metals trap, mostly by drawing two metals together as the O between them made way. That search was at (¼, ¼, ¼), and passed over any form whose undoing left the glass itself lower. Each such form has its own correction for images. It had no hops, so how fast it arises is unknown. Hops between those minima were then tried in rounds, the likeliest to carry the flow first, by nudged elastic bands or from guessed saddles, and each saddle was converged and relaxed down both sides. It gets the lesser of their gains, and lies no lower than either. A converged elastic band also joins its own ends, at its top, and a low one that failed to was run longer, with twice the images. A band can step over a narrow saddle or a gain, or pass through a minimum or a hop that spans the cell, and so may join its ends too low. The search paired only minima whose O lie within 3.5 Å in the perfect film, and tried at most two hops between two O. But the film can shift two O together, so a last stage also allowed pairs whose O lie further apart, and any hop that was guessed to be low. It tried those that were likely to lower the way across, in up to six rounds. The long-range barrier is the top of the lowest way that was found from a site to its own periodic image, over the cell's lowest site, without the zero-point energy. The diffusivity D is that of one defect in equilibrium on the whole periodic network, as the mean of three axes. The search aims at the lowest way in any direction, so D is often that of one channel, which repeats from cell to cell. Rates are from harmonic transition-state theory with quantum modes and no thermal expansion, times Skodje and Truhlar's tunnelling factor for a parabolic barrier. A prefactor is one saddle's rate divided by exp(−barrier/kT), so it includes the zero-point energy, which the barrier leaves out. Every method's rate has r²SCAN's prefactor, in which any other mode within 15 cm⁻¹ of zero counts as 15. The modes are the whole cell's, at the search's settings. A site's share of the time includes its vibrations' free energy, and a rate from the lowest site counts only for that site's share. Only the sites and saddles that matter most were converged at 540 eV, and have their own hybrids and modes. The rest keep the search's energies, moved as those moved on average, though a hybrid can reorder them by a few tenths of an eV. A linear fit of ours, of the hybrids' energies to interatomic distances, then picked any further minima of charge +1 that a hybrid might put under the lowest, and up to three of those were converged too. One was passed over if it lay in another relaxed film, or if its own or a neighbour's undoing showed a gain in r²SCAN, or by that fit one of over half its depth in a hybrid. No value is the fit's. It also picked saddles to converge, where their assumed heights made a hybrid's way across seem too low or too high. A step's free energy is never taken as lower than that of either end. Where unconverged minima more than halved D in that way, the weightiest were converged too. A missed hop would make D too low, and a missed deeper site too high. A real film also has rarer and deeper sites than one cell, and other defects that trap, so fewer defects should move more slowly there. A formation energy has the Fermi level at the same method's conduction edge, with the atoms at rest, counts O from ½O₂ and H from ½H₂, and has Kumagai and Oba's correction for a charge's images, as the mean over the cell's converged structures at that charge. The level is the Fermi level at which the lowest forms that were found at the two charges tie, wherever they lie in the cell. It's counted from that edge, so one in the gap is negative. D at the edge is for the Fermi level at the conduction edge, if the proton freely becomes the cell's lowest hydride or, where that was searched, its lowest hydroxyl beside two trapped electrons, which are assumed not to move. It counts H's own three modes in each. A hydride can in fact hop, which may raise it by several decades where the (+1/−1) level is in the gap, while a lower form at −1 would lower it. In, Ga and Zn count as bonded to O within 2.65, 2.35 and 2.5 Å, and to H within 2.45, 2.2 and 2.25. A bond to O is broken or made if it passes that by 0.15 Å on both sides.", "film's_making": "The film is modelled by 6 cubic, periodic and stoichiometric cells of 156 atoms, with no surface and no hydrogen of their own. A learned potential cooled each from a melt, at 10 K/ps from 1,900 to 700 K, at no pressure. 2 more of this film's cells were dropped for beginning to crystallise. r²SCAN relaxed the cells to zero pressure, though a cube keeps a shear stress of about 1 GPa, and aged them: it put a vacancy (neutral, and +2) or a proton at each O, or a hydride beside each metal atom, relaxed, undid that and relaxed again, and kept any form that was over 0.04 eV lower with no O–O or metal–metal bond. A wider search can still find lower ones. A sputtered or ALD film isn't made so, and its structure may differ.", "known_errors": "In six cells of different compositions, r²SCAN's search went on with more starts at every O and about 70% more hops, but within its limits on which minima it pairs. That moved the barrier by at most 0.04 eV (3%), and D at 300 °C by at most 0.4 of a decade. An anneal by a learned potential, of 32 ps at up to 900 K, then led to a deeper site in two, by 0.12 and 0.18 eV (9 and 15% of the barrier, and about a decade in D), or in all six, by up to 0.5, if changes that span the cell count. In 14 cells the lowest site and the two weightiest saddles were converged again in a cell eight times as large, in r²SCAN at the lower cutoff and with no new search. The heights of 27 saddles moved by 0.12 eV (root mean square; 9% of the mean barrier), and by up to 0.3, while 1 didn't converge. None of those cells was of lowered density. Some of a site's depth in a hybrid may be a gain of the film's that r²SCAN lacks. The remaining tests were of single hops in such films. At the full cutoff and with opposite finite differences, 12 hops' r²SCAN prefactors moved by 0.08 of a decade (root mean square; 20%), but the harmonic approximation itself wasn't tested. At the same structures, 31 r²SCAN barriers differed in VASP by 0.05 eV (root mean square; 6%). Against the RPA at the same structures, 36 barriers of defects with H were on average 12% lower in r²SCAN, and 7 to 8% in HSE06 and DD-PBE0, while HISS's scattered by 12%. For 24 of bare vacancies, the root mean square difference was 5% in HSE06 and DD-PBE0, 10% in r²SCAN and 14% in HISS.", "lab_check": "For H⁺ in crystalline In₂O₃, HSE06's diffusivity at 450 °C was 6 times the measured one, within our bar of 30 times, but its activation energy was 44% (0.21 eV) too high, which misses our bar of 25%. In amorphous InGaZnO₄, HSE06's diffusivity (a geometric mean of eight cells) was off from four measured ones by a factor of 12 (from the logarithms' root mean square), within the bar of 30, being about 12 times too low at 100 °C and 19 times too high at 400. Its activation energy was 54% (0.44 eV) over the slope through those four, which misses the bar of 25%, and the other methods' were 46 to 68% over. The search was widened after the first comparison, in which HSE06 had a factor of 14 and 61%. The four are from one study, by way of a later paper's figure, of films rich in H whose ratio we took to be 1:1:1, and don't lie on one line: deuterium's slope up to 200 °C is 0.89 eV, and H's from 300 °C is 1.29. In crystalline ZnO, where we set no bar as measured slopes disagree, HSE06's diffusivity at 300 °C was about 85 times two measured ones, which traps may lower. Models of films' anneals and transistors' drift that were built on like calculations have missed their tests against measurements.", "cell": {"name": "cell 5", "atoms": "In12 Ga12 Zn48 O84", "side_Å": 12.55, "film's_density_g/cm³": 5.7, "defects_per_cm³": "5e+20"}, "search": "384 relaxations and 376 tried hops (16 of them in the last stage) gave 285 minima and 327 saddles that were kept. Of those, 4 sites and 24 tops were converged at 540 eV and kept, which in r²SCAN at 300 °C have 92% of the defect's time and 85% of the resistance. The main ones are given.", "lowest_sites": [{"site": "O 96 (GaZn2)", "hydrogen": [{"nearest_O_Å": 0.995, "next_O_Å": 1.62, "between_those_O_Å": 2.59, "nearest_O's_metals": "Zn at 1.86 Å (3 O), Zn at 1.94 Å (4 O)", "Bader_charge_e": 0.63}], "film's_change": {"furthest_move": "O by 1.11 Å", "move_over_0.5_Å": "1 O and 1 Ga", "bonds_broken": "1 Ga–O and 1 Zn–O", "bonds_made": "1 Ga–O"}, "over_the_lowest_eV": {"r²SCAN": 0.0, "HSE06": 0.0, "DD-PBE0": 0.0, "HISS": 0.0, "HSE06, relaxed": 0.0}, "share_of_the_defect's_time_in_r²SCAN": {"100 °C": "67%", "400 °C": "32%"}}, {"site": "O 142 (InGaZn)", "hydrogen": [{"nearest_O_Å": 0.983, "next_O_Å": 1.8, "between_those_O_Å": 2.73, "nearest_O's_metals": "Zn at 1.99 Å (4 O), In at 2.17 Å (6 O), Ga at 2.27 Å (5 O)", "Bader_charge_e": 0.61}], "film's_change": {"furthest_move": "O by 0.59 Å", "move_over_0.5_Å": "1 O and 1 Ga", "bonds_broken": "1 Zn–O", "bonds_made": "1 Ga–O"}, "over_the_lowest_eV": {"r²SCAN": 0.08, "HSE06": 0.17, "DD-PBE0": 0.19, "HISS": 0.32, "HSE06, relaxed": 0.17}, "share_of_the_defect's_time_in_r²SCAN": {"100 °C": "25%", "400 °C": "30%"}}], "lowest_way_across_in_r²SCAN": {"steps": 17, "sites": "O 119 (InGaZn2), O 128 (Zn4), O 138 (In2Zn2), O 99 (In2Zn2), O 113 (InZn3), O 129 (InGaZn), O 114 (InZn3), O 119 (InGaZn2)"}, "limiting_steps": [{"step": "the proton turns on its O", "top": "a saddle", "sites": ["In2Zn2"], "H_moves_Å": 2.65, "film's_change": {"furthest_move": "O by 0.64 Å", "move_over_0.5_Å": "1 O", "bonds_broken": "1 In–O"}, "hydrogen": [{"nearest_O_Å": 0.972, "next_O_Å": 2.0, "between_those_O_Å": 2.74, "nearest_O's_metals": "In at 2.10 Å (5 O), In at 2.21 Å (5 O)", "Bader_charge_e": 0.53}], "atoms_within_3.5_Å_of_the_moving_H_xyz": "H 0.00 0.00 0.00; O 0.79 -0.25 0.51; O -1.30 -1.11 -1.04; Zn -2.14 0.34 0.00; In 1.33 -1.04 -1.48; In -0.17 -0.97 2.23; O 1.36 1.22 -1.63; Zn 0.24 2.46 -0.24; O -1.65 2.14 -0.23; O -2.04 0.06 2.19; Zn -1.76 -0.46 -2.86; O 0.38 -0.70 -3.31; Zn -1.78 -2.89 -0.25; O -1.61 -2.51 1.73; O 0.76 2.95 1.72", "imaginary_wavenumber_cm⁻¹": 266, "over_the_lowest_site_eV": {"r²SCAN": 1.21, "HSE06": 1.34, "DD-PBE0": 1.37, "HISS": 1.48, "HSE06, relaxed": 1.34}, "prefactor_from_r²SCAN's_lowest_site_THz": {"100 °C": 110.0, "200 °C": 100.0, "300 °C": 100.0, "400 °C": 100.0}, "share_of_the_network's_resistance_in_r²SCAN": {"100 °C": "38%", "400 °C": "14%"}}, {"step": "the proton turns on its O", "top": "a saddle", "sites": ["InGaZn"], "H_moves_Å": 1.08, "film's_change": {"furthest_move": "Zn by 0.67 Å", "move_over_0.5_Å": "1 Zn", "bonds_broken": "1 Zn–O", "bonds_made": "1 Zn–O"}, "hydrogen": [{"nearest_O_Å": 0.971, "next_O_Å": 2.32, "between_those_O_Å": 3.09, "nearest_O's_metals": "Ga at 1.90 Å (4 O), In at 2.18 Å (5 O)", "Bader_charge_e": 0.56}], "atoms_within_3.5_Å_of_the_moving_H_xyz": "H 0.00 0.00 0.00; O -0.26 -0.32 -0.88; Zn 0.31 1.82 1.29; Ga -1.35 -1.80 -0.39; O 2.01 0.58 1.02; Zn 2.32 0.01 -0.83; In -1.16 1.42 -1.85; O -0.05 2.65 -0.49; O -2.36 -1.18 1.02; O -1.28 1.33 2.18; Zn 1.61 -0.69 2.51; O 2.14 -1.72 -1.69; O 0.23 -1.99 2.53; O -0.44 -3.34 -0.05; O -2.78 1.85 -0.59; O 2.33 1.59 -2.02", "imaginary_wavenumber_cm⁻¹": 79, "over_the_lowest_site_eV": {"r²SCAN": 1.22, "HSE06": 1.35, "DD-PBE0": 1.38, "HISS": 1.55, "HSE06, relaxed": 1.34}, "prefactor_from_r²SCAN's_lowest_site_THz": {"100 °C": 96.0, "200 °C": 82.0, "300 °C": 77.0, "400 °C": 75.0}, "share_of_the_network's_resistance_in_r²SCAN": {"100 °C": "19%", "400 °C": "12%"}}, {"step": "the proton moves to another O", "top": "a saddle", "sites": ["In2Zn2", "In2Zn2"], "H_moves_Å": 3.41, "film's_change": {"furthest_move": "O by 0.77 Å", "move_over_0.5_Å": "2 O and 1 Zn", "bonds_broken": "2 Zn–O", "bonds_made": "3 Zn–O"}, "hydrogen": [{"nearest_O_Å": 1.183, "next_O_Å": 1.24, "between_those_O_Å": 2.38, "nearest_O's_metals": "In at 2.09 Å (5 O), In at 2.15 Å (6 O), Zn at 2.22 Å (4 O)", "Bader_charge_e": 0.6}], "atoms_within_3.5_Å_of_the_moving_H_xyz": "H 0.00 0.00 0.00; O -0.49 -0.79 0.73; O 0.44 0.49 -1.04; In 0.09 -1.91 -1.01; Zn -0.81 2.01 0.44; Zn 1.75 1.87 -0.68; Zn -2.64 -0.55 0.22; O -2.57 1.38 0.23; O -2.15 -2.15 -0.93; In -0.97 -1.51 2.63; O -0.08 2.28 2.29; O 0.08 3.24 -0.67; In 0.30 0.51 -3.28; O -0.28 -1.46 -2.99; O 2.39 -1.89 -1.70", "imaginary_wavenumber_cm⁻¹": 899, "over_the_lowest_site_eV": {"r²SCAN": 1.36, "HSE06": 1.42, "DD-PBE0": 1.44, "HISS": 1.5, "HSE06, relaxed": 1.42}, "prefactor_from_r²SCAN's_lowest_site_THz": {"100 °C": 17000.0, "200 °C": 6400.0, "300 °C": 3600.0, "400 °C": 2500.0}, "share_of_the_network's_resistance_in_r²SCAN": {"100 °C": "12%", "400 °C": "8%"}}, {"step": "the proton moves to another O", "top": "a saddle", "sites": ["InZn3", "InGaZn2"], "H_moves_Å": 1.91, "film's_change": {"furthest_move": "O by 0.54 Å", "move_over_0.5_Å": "1 O", "bonds_broken": "1 Zn–O"}, "hydrogen": [{"nearest_O_Å": 1.212, "next_O_Å": 1.22, "between_those_O_Å": 2.36, "nearest_O's_metals": "Zn at 1.94 Å (4 O), In at 2.11 Å (5 O), Zn at 2.15 Å (4 O)", "Bader_charge_e": 0.61}], "atoms_within_3.5_Å_of_the_moving_H_xyz": "H 0.00 0.00 0.00; O -0.31 1.12 -0.34; O -0.24 -1.05 0.56; Zn 0.56 1.24 1.62; In -2.13 0.06 -0.54; O -0.99 -1.19 -1.95; Zn -0.25 -2.68 -0.48; Ga 0.24 -1.69 2.25; O 2.05 0.24 -2.03; Zn 0.63 2.67 -1.03; O -1.15 1.08 2.56; Zn 0.43 -0.25 -2.97; O 1.12 -0.20 2.93; O 1.50 2.73 0.91; Zn 3.31 -0.70 -0.86", "over_the_lowest_site_eV": {"r²SCAN": 1.22, "HSE06": 1.29, "DD-PBE0": 1.31, "HISS": 1.4, "HSE06, relaxed": 1.26}, "share_of_the_network's_resistance_in_r²SCAN": {"100 °C": "1%", "400 °C": "6%"}, "sets_the_barrier_in": ["r²SCAN"]}, {"step": "the proton moves to another O", "top": "a saddle", "sites": ["InZn3", "InGaZn"], "H_moves_Å": 1.59, "film's_change": {"furthest_move": "Zn by 0.57 Å", "move_over_0.5_Å": "1 Zn", "bonds_broken": "1 Zn–O", "bonds_made": "1 In–O and 1 Zn–O"}, "hydrogen": [{"nearest_O_Å": 1.15, "next_O_Å": 1.3, "between_those_O_Å": 2.44, "nearest_O's_metals": "Ga at 1.85 Å (4 O), In at 2.14 Å (5 O), Zn at 2.42 Å (5 O)", "Bader_charge_e": 0.61}], "atoms_within_3.5_Å_of_the_moving_H_xyz": "H 0.00 0.00 0.00; O -0.87 -0.24 0.71; O 0.91 0.49 -0.79; Zn 2.05 -0.19 0.82; In -1.86 1.32 -0.36; Zn 0.74 -1.20 -1.90; O 1.71 -2.00 0.08; Ga -1.81 -1.78 1.16; O -0.72 2.55 0.97; Zn -0.34 1.26 2.54; O 1.45 0.25 2.65; Zn 0.96 2.17 -1.92; O -0.59 -2.62 -1.61; O -1.20 1.87 -2.28; Zn 1.09 3.13 1.11", "imaginary_wavenumber_cm⁻¹": 707, "over_the_lowest_site_eV": {"r²SCAN": 1.2, "HSE06": 1.34, "DD-PBE0": 1.39, "HISS": 1.62, "HSE06, relaxed": 1.34}, "prefactor_from_r²SCAN's_lowest_site_THz": {"100 °C": 78000.0, "200 °C": 28000.0, "300 °C": 15000.0, "400 °C": 10000.0}, "share_of_the_network's_resistance_in_r²SCAN": {"100 °C": "1%", "400 °C": "1%"}, "sets_the_barrier_in": ["HSE06", "DD-PBE0", "HSE06, relaxed"]}, {"step": "the proton turns on its O", "top": "a saddle", "sites": ["In2Zn2"], "H_moves_Å": 2.18, "film's_change": {"furthest_move": "O by 0.96 Å", "move_over_0.5_Å": "2 O and 1 Zn", "bonds_broken": "1 In–O and 1 Zn–O", "bonds_made": "1 Zn–O"}, "hydrogen": [{"nearest_O_Å": 0.972, "next_O_Å": 2.25, "between_those_O_Å": 2.85, "nearest_O's_metals": "Zn at 2.08 Å (4 O), In at 2.17 Å (6 O)", "Bader_charge_e": 0.54}], "atoms_within_3.5_Å_of_the_moving_H_xyz": "H 0.00 0.00 0.00; O -0.90 0.12 0.36; Zn 0.52 -1.46 -1.58; Zn -0.19 -0.75 2.11; O 1.52 -1.09 1.25; In -0.57 2.17 0.99; O 1.60 0.00 -1.88; O 1.67 1.98 1.14; O -1.35 -1.62 -2.13; Zn 1.20 1.92 -1.97; O -0.14 1.04 2.87; O -0.18 2.99 -1.00; O 0.63 -3.20 -0.68", "imaginary_wavenumber_cm⁻¹": 135, "over_the_lowest_site_eV": {"r²SCAN": 1.29, "HSE06": 1.39, "DD-PBE0": 1.41, "HISS": 1.52, "HSE06, relaxed": 1.39}, "prefactor_from_r²SCAN's_lowest_site_THz": {"100 °C": 83.0, "200 °C": 78.0, "300 °C": 77.0, "400 °C": 77.0}, "share_of_the_network's_resistance_in_r²SCAN": {"100 °C": "1%", "400 °C": "1%"}, "sets_the_barrier_in": ["HISS"]}], "long-range_barrier_eV": {"r²SCAN": 1.22, "HSE06": 1.34, "DD-PBE0": 1.39, "HISS": 1.52, "HSE06, relaxed": 1.34}, "its_range_across_methods": {"eV": 0.29, "percent_of_their_mean": 22}, "that_barrier_plus_the_lowest_site's_formation_energy_eV": {"r²SCAN": 0.1, "HSE06": 0.36, "DD-PBE0": 0.78, "HISS": 0.77, "HSE06, relaxed": 0.39}, "level_(+1/−1)_between_the_lowest_forms,_with_H⁻_alone_at_−1,_from_the_conduction_edge_eV": {"r²SCAN": 0.96, "HSE06": 0.79, "DD-PBE0": 0.4, "HISS": 0.49, "HSE06, relaxed": 0.76}, "that_level_with_the_lower_of_H⁻_and_a_hydroxyl_beside_two_trapped_electrons_eV": {"r²SCAN": 0.76, "HSE06": 0.55, "DD-PBE0": 0.18, "HISS": 0.3, "HSE06, relaxed": 0.52}, "methods_agree_on_that_one's_sign": true, "diffusivity": {"100 °C": {"log10_of_D_in_cm²/s": {"r²SCAN": -16.5, "HSE06": -17.8, "DD-PBE0": -18.2, "HISS": -19.9, "HSE06, relaxed": -17.8}, "range_in_decades": 3.4, "log10_of_D_at_the_edge": "the same", "proton's_over_deuteron's_in_r²SCAN": 1.5}, "200 °C": {"log10_of_D_in_cm²/s": {"r²SCAN": -13.2, "HSE06": -14.1, "DD-PBE0": -14.4, "HISS": -15.7, "HSE06, relaxed": -14.1}, "range_in_decades": 2.5, "log10_of_D_at_the_edge": "the same", "proton's_over_deuteron's_in_r²SCAN": 1.5}, "300 °C": {"log10_of_D_in_cm²/s": {"r²SCAN": -11.0, "HSE06": -11.7, "DD-PBE0": -11.9, "HISS": -13.0, "HSE06, relaxed": -11.7}, "range_in_decades": 1.9, "log10_of_D_at_the_edge": "the same", "proton's_over_deuteron's_in_r²SCAN": 1.4}, "400 °C": {"log10_of_D_in_cm²/s": {"r²SCAN": -9.6, "HSE06": -10.1, "DD-PBE0": -10.2, "HISS": -11.1, "HSE06, relaxed": -10.0}, "range_in_decades": 1.5, "log10_of_D_at_the_edge": "the same", "proton's_over_deuteron's_in_r²SCAN": 1.4}}, "Arrhenius_fit_of_D": {"activation_energy_eV": {"r²SCAN": 1.15, "HSE06": 1.29, "DD-PBE0": 1.33, "HISS": 1.47, "HSE06, relaxed": 1.29}, "log10_of_D0_in_cm²/s": {"r²SCAN": -1.0, "HSE06": -0.4, "DD-PBE0": -0.3, "HISS": -0.1, "HSE06, relaxed": -0.3}}, "notes": ["The defect was undone at 100 minima of charge +1, and the film gained under 0.05 eV at each.", "At 1 of these sites and saddles the modes failed, or didn't suit a minimum or a saddle, so the others' stand in."], "run_times": ["rough r²SCAN relaxations of a search, in our DFT code, 91 runs (156 atoms): 44 to 175 s each on 4 vCPUs (AMD EPYC, Intel Xeon).", "rough r²SCAN searches for saddles, from guesses or nudged elastic bands, with their descents, in our DFT code, 120 runs (157 atoms): 683 to 4,404 s each on 4 vCPUs (AMD EPYC, Intel Xeon).", "rough r²SCAN nudged elastic bands with twice the images, and their saddles and descents, in our DFT code (157 atoms): 1,181 s on 8 vCPUs (AMD EPYC).", "rough r²SCAN searches for saddles, from guesses or nudged elastic bands, with their descents, in our DFT code, 16 runs (157 atoms): 83 to 533 s each on 8 vCPUs (AMD EPYC, Intel Xeon).", "rough r²SCAN relaxations of a search, in our DFT code, 15 runs (156 atoms): 23 to 208 s each on 8 vCPUs (AMD EPYC, Intel Xeon).", "r²SCAN relaxation and single point, in our DFT code, 5 runs (157 atoms): 12 to 23 s each on one H200.", "single points in HSE06, DD-PBE0, HISS, with the search for lower states, in our DFT code, 13 runs (157 atoms): 36 to 70 s each on one H200.", "HSE06 relaxation and single point, in our DFT code, 4 runs (157 atoms): 19 to 27 s each on one H200.", "the whole cell's rough r²SCAN force constants, by finite differences, in our DFT code, 11 runs (157 atoms): 112 to 138 s each on one H200.", "r²SCAN saddle search and single point, in our DFT code, 8 runs (157 atoms): 13 to 27 s each on one H200.", "HSE06 saddle search and single point, in our DFT code, 8 runs (157 atoms): 23 to 32 s each on one H200.", "HSE06 relaxation and single point, in our DFT code (157 atoms): 25 s on one H100.", "the whole cell's rough r²SCAN force constants, by finite differences, in our DFT code, 16 runs (157 atoms): 120 to 200 s each on one H100.", "the molecule H₂ in each method, in our DFT code (2 atoms): 51 s on one H200.", "r²SCAN saddle search and single point, in our DFT code, 15 runs (157 atoms): 168 to 763 s each on 8 vCPUs (AMD EPYC, Intel Xeon).", "single points in HSE06, DD-PBE0, HISS, with the search for lower states, in our DFT code, 15 runs (157 atoms): 37 to 63 s each on one H100.", "HSE06 saddle search and single point, in our DFT code, 15 runs (157 atoms): 25 to 45 s each on one H100."]}